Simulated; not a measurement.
{"formula": "LaCo6Ge4", "space_group": "P-6m2", "property": "magnetic ground state among collinear orders", "method": {"name": "r²SCAN", "program": "dft", "known_error": "On metals of V to Ni other than oxides and halides in our tests, it told rightly whether a magnet has a net moment or is an antiferromagnet in 82 of 96, made strong magnets' net moments 14% too large on average, and gave moments to 13 of 22 that have no magnetic order. Its competing phases and elements may have used any of our builds. Put on one zero, their energies agreed within 0.13 meV per atom in nine of ten, but about one magnetic run in fifty ended in another state."}, "notes": ["The moments are spins alone, and a site's is that within a sphere whose radius is about 0.4 of its atom's shortest bond.", "A label such as Co1 counts that element's sites, in the structure's order.", "r²SCAN puts the magnetic metals Cr, Fe and Co too low in energy beside many of their compounds, so one that has been made can seem unstable, most of all where that element is among its competing phases.", "Plain r²SCAN's moments in the antiferromagnetic metals that we tested were about right where the measured ones are large, but 1 to 2 μB too high where those are about 2 μB or less. Plain r²SCAN also gives moments, small or large, to many metals that have no magnetic order."], "caution": "Some of these results are doubtful; see the notes after them.", "structure": {"cell": {"a": 6.806, "c": 3.825}, "sites": [["La", "1a", 0, 0, 0], ["Co", "3j", 0.5377, 0.4623, 0], ["Co", "3k", 0.2105, 0.7895, 0.5], ["Ge", "1c", "1/3", "2/3", 0], ["Ge", "3k", 0.8026, 0.1974, 0.5]], "relaxed_in": "r²SCAN", "starting_structure": "a guess, made by putting other elements into another crystal's structure, and relaxing or resizing it with learned potentials"}, "values": {"magnetic_order": "antiferromagnetic", "kind_of_order_is_decided_in_this_method": true, "net_moment_μB_per_formula_unit": 0.0, "site_moments_μB": {"Co1": [1.12, -1.12, 0.9, -0.9], "Co2": [1.3, -1.3, 1.27, -1.27]}, "list_of_orders": [{"order": "the ground state's order (spins opposed in none of the Co2–Co2 pairs at 2.50 Å, half of the Co1–Co2 pairs at 2.84 Å and 2/3 of the Co1–Co1 pairs at 4.17 Å)", "energy_meV_per_magnetic_atom": -21}, {"order": "spins opposed in none of the Co2–Co2 pairs at 2.50 Å, 1/3 of the Co1–Co2 pairs at 2.84 Å and 2/3 of the Co1–Co1 pairs at 4.17 Å", "energy_meV_per_magnetic_atom": -13.8}, {"order": "parallel spins", "energy_meV_per_magnetic_atom": 0}]}, "ground_state": {"method": "r²SCAN", "program": "dft", "energy_above_hull_meV_per_atom": 81}, "notes_on_the_results": {"notes": ["By their coarse meshes of k-points, the list's energies can be several meV off.", "Spins are parallel out to 2.63 Å, and opposed in half of the Co1–Co2 pairs at 2.84 Å and in all of the Co1–Co1 pairs at 3.82 Å.", "This is the lowest state found from 15 collinear starts. The list's distances and energies, per Co, are from rougher runs with fewer k-points, on the structure relaxed from parallel spins. With the two compared states relaxed and with the full k-points, this state lies 24 meV per Co below parallel spins. The list leaves out further states, from +1.0 up.", "By our own fit to the orders' energies, the couplings compete. So a non-collinear order, which this search leaves out, is likely to be lower.", "In its magnetic order, a distortion strains the crystal by up to 0.3% and shifts atoms by up to 0.02 Å, which is averaged out in the structure that is given."]}}